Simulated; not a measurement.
{"formula": "Nb2V3P2", "space_group": "C2/m", "property": "plasma frequency and Fermi velocity", "method": {"name": "r²SCAN", "program": "The DFT code and BoltzTraP2 26.3.1", "known_error": "In our tests on 28 metals, its plasma frequencies missed the measured ones by 13% in the median and were mostly too high, most of all in the magnets Fe and FeSn, at 1.7 and 2.6 times the measured."}, "notes": ["BoltzTraP2 interpolated the bands from 1513 irreducible k-points. The sums over the Fermi surface are at 300 K, without spin–orbit coupling. The plasma frequency is Drude's, unscreened. All electrons are taken to have one mean free path λ, which isn't calculated. Correlations that make electrons heavier are left out."], "values": {"plasma_frequency_eV": 3.2, "rms_fermi_velocity_1e5_m_per_s": 2.61, "resistivity_times_mean_free_path_1e-16_ohm_m2": 14.1, "lowest_plasma_frequency_eV": 3.03, "highest_plasma_frequency_eV": 3.32, "resistivity_times_mean_free_path_along_best_axis_1e-16_ohm_m2": 13.6, "resistivity_times_mean_free_path_along_worst_axis_1e-16_ohm_m2": 15.2}, "structure": {"cell": {"a": 9.378, "b": 3.375, "c": 6.796, "beta": 113.43}, "sites": [["Nb", "4i", 0.3716, 0, 0.2164], ["V", "2a", 0, 0, 0], ["V", "4i", 0.1292, 0, 0.4355], ["P", "4i", 0.3349, 0, 0.7866]], "relaxed_in": "r²SCAN", "starting_structure": "a calculated one from the Alexandria database"}, "ground_state": {"method": "r²SCAN", "program": "dft", "energy_above_hull_meV_per_atom": 76, "magnetic_order": "none"}, "notes_on_the_results": {"notes": ["The plasma frequency is 3.32 eV at 4° from c, 3.26 along b and 3.03 at 4° from the normal to the bc plane, with a root mean square of 3.20. On their own k-mesh, these sums have 0.81 states per eV and atom at the Fermi level.", "The resistivity times λ is 13.6 × 10⁻¹⁶ Ω m² along b, 13.7 at 8° from c and 15.2 at 8° from the normal to the bc plane, with a harmonic mean of 14.1."]}, "run_times": {"this_property": ["r²SCAN single point with band energies, 5 runs (7 atoms, 480 k-points): from 7 s (bands at 216 k-points) to 21 s (bands at 1,513 k-points) on 16 vCPUs (AMD EPYC), summing to 58 s.", "BoltzTraP2, band interpolation and Boltzmann transport, 3 runs (7 atoms, 6 bands): from 4 s (216 irreducible k-points) to 11 s (1,513 irreducible k-points) on 4 vCPUs (AMD EPYC), summing to 20 s.", "Together these used 17 vCPU-minutes."]}}